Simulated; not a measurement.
{"formula": "SnWO4", "space_group": "P2_13", "property": "surface energy and band edges", "of": {"face": "(1 0 0)", "termination": "O, with O at 1.36 Å beneath it as cut"}, "method": {"name": "r²SCAN on a slab, with HSE06 for the band edges that are marked so", "program": "dft", "known_error": "In our tests on ten faces, ionisation energies were on average 0.4 eV off in HSE06 and 0.8 in r²SCAN, and up to 1.1 and 1.7 too low (MgO), and seven faces' affinities 0.3 and 0.4 eV off on average, and up to 0.9 and 1.2; the surface energy is untested."}, "notes": ["The band edges are the crystal's own, and leave out the face's states in the gap.", "The cut isn't flat, but goes round some atoms.", "The cut breaks 3.7 Sn–O (2.18 Å) bonds per nm², besides 3.7 Sn–O (2.86 Å) contacts, for the two new faces together.", "The slab is bare and stoichiometric. A learned potential (PET-OMat) chose its cut and starting positions, from which r²SCAN relaxed it, with its middle held. A reconstruction may have been missed.", "The remaining notes are on the crystal's structure and ground state.", "A real form can lie above another if it is made at high pressure or temperature. DFT can also misrank two forms, as r²SCAN puts rutile above anatase, and hcp Co above bcc.", "In a wide-gap oxide of Ti, V, Nb, Ta, Mo or W, the gap in r²SCAN is typically 0 to 15% below the measured edge of absorption, by our tests.", "With spin–orbit coupling a gap in r²SCAN is usually too narrow, so it needn't be nearer the real one than the gap without."], "structure": {"cell": {"a": 7.361}, "sites": [["Sn", "4a", 0.3374, 0.3374, 0.3374], ["W", "4a", 0.6637, 0.6637, 0.6637], ["O", "4a", 0.8017, 0.8017, 0.8017], ["O", "12b", 0.0495, 0.3648, 0.2754]], "relaxed_in": "r²SCAN", "starting_structure": "a calculated one from the Open Quantum Materials Database", "slab": {"atoms": 72, "thickness_A": 22.1, "surface_cell": {"a": 7.36, "b": 7.36, "gamma": 90.0}}}, "values": {"surface_energy_J_per_m2": 0.28, "ionisation_energy_eV": 7.44, "electron_affinity_eV": 3.46, "ionisation_energy_hse06_eV": 7.85, "electron_affinity_hse06_eV": 3.12, "gap_at_face_eV": 3.51, "filled_surface_states_above_valence_top_eV": 0.2, "empty_surface_states_below_conduction_bottom_eV": 0.27, "tensile_surface_stress_averaged_over_directions_N_per_m": -0.3, "outer_atoms_move_out_from_slab_middle_A": {"O": -0.35}}, "ground_state": {"method": "r²SCAN", "program": "dft", "energy_above_hull_meV_per_atom": 28, "magnetic_order": "none"}, "notes_on_the_results": {"notes": ["The values leave out spin–orbit coupling, which takes the crystal's gap from 3.97 to 3.80 eV, and can move both band edges.", "The remaining notes are on the crystal's structure and ground state.", "Another structure of this formula, a measured one (COD 9007595) in space group Pnna, lies 26 meV per atom below the crystal."]}, "run_times": {"this_property": ["The learned potential PET-OMat, first guess at the structure, which DFT may not use (24 atoms): 12 s on 4 vCPUs (AMD EPYC).", "The learned potential PET-OMat, screening and relaxations of candidate slabs, 4 runs: from 3.0 min (at most 128 atoms, 1 face) to 7.2 min (at most 200 atoms, 3 faces) on 16 vCPUs, summing to 19 min.", "r²SCAN relaxation in a fixed cell, 6 runs (cell with vacuum): from 19 s (48 atoms, 6 k-points, 6 steps) to 2.5 min (144 atoms, 3 k-points, 8 steps) on 16 vCPUs, summing to 8.4 min.", "r²SCAN single point, 7 runs (cell with vacuum): from 21 s (48 atoms, 9 k-points) to 2.5 min (144 atoms, 6 k-points) on 16 vCPUs (Intel Xeon), summing to 6.0 min.", "r²SCAN single point, 5 runs: from 26 s (24 atoms, 36 k-points) to 54 s (48 atoms, 4 k-points, cell with vacuum) on 4 vCPUs (Intel Xeon), summing to 3.0 min.", "r²SCAN single point with band energies, 3 runs (cell with vacuum): from 1.8 min (72 atoms, 9 k-points, bands at 16 k-points) to 6.5 min (144 atoms, 6 k-points, bands at 14 k-points) on 16 vCPUs (Intel Xeon), summing to 11 min.", "r²SCAN single point with band energies (24 atoms, 3×3×3 k-mesh, bands at 1 k-point): 16 s on 4 vCPUs (Intel Xeon).", "HSE06 single point with band energies (24 atoms, 3×3×3 k-mesh, bands at 2 k-points): 41 s on 16 vCPUs (Intel Xeon).", "HSE06 single point, 3 runs (cell with vacuum): from 63 s (48 atoms, 4 k-points) to 4.1 min (96 atoms, 2 k-points) on 16 vCPUs (Intel Xeon), summing to 6.9 min.", "Together these used 14 vCPU-hours.", "These runs were for 3 cuts of its faces together."]}}